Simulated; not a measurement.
{"formula": "Mg30MnFeO32", "space_group": "Pmmm", "property": "refractive index and optical absorption", "method": {"name": "r²SCAN+U by independent particles, moved to HSE06's gap, without excitons, local fields, phonons or spin–orbit coupling", "program": "dft", "known_error": "We have no test on magnets, and in our tests on 54 other crystals with direct gaps over 1.2 eV, it missed the refractive index measured below the gap by 3% on average."}, "notes": ["In a magnet one shift for all transitions is crude, and those within an ion's own shell, which colour many such crystals, are missing.", "The onsets share the error of HSE06's gap. In our tests on 44 magnetic insulators of 3d metals, HSE06 missed the measured gap, mostly an edge of absorption, by 0.7 eV on average, and was usually too wide.", "Coordinates of k are in the reciprocal axes of the conventional cell.", "The remaining notes are on the crystal's structure and ground state.", "In our tests on oxides, the gap in r²SCAN with a U missed measured ones by 0.5 eV on average, and was about as often too wide as too narrow.", "r²SCAN+U can choose the wrong magnetic order, or give one to a crystal that really has none.", "With a U, an order of the d orbitals can distort a crystal far more than it really does."], "caution": "Some of these results are doubtful; see the notes after them.", "values": {"refractive_index_at_long_wavelengths": 1.73, "electronic_permittivity": 3.0, "refractive_index_at_589_nm": 1.75, "birefringence_at_long_wavelengths": 0.001, "birefringence_at_589_nm": 0.002, "abbe_number": 55, "onset_of_direct_absorption_at_1_per_μm_eV": 5.69, "onset_above_band_gap_eV": 1.86, "onset_of_direct_absorption_at_10_per_μm_eV": 6.39, "direct_absorption_at_589_nm_per_μm": 0, "efficiency_of_an_ideal_solar_cell_0.5_μm_thick_by_direct_absorption_percent": 0.0}, "structure": {"cell": {"a": 8.421, "b": 8.446, "c": 8.446}, "sites": [["Mg", "1a", 0, 0, 0], ["Mg", "1b", 0.5, 0, 0], ["Mg", "1c", 0, 0, 0.5], ["Mg", "1e", 0, 0.5, 0], ["Mg", "1f", 0.5, 0.5, 0], ["Mg", "1h", 0.5, 0.5, 0.5], ["Mg", "4u", 0, 0.2502, 0.2501], ["Mg", "4v", 0.5, 0.251, 0.249], ["Mg", "4w", 0.2488, 0, 0.2488], ["Mg", "4x", 0.2499, 0.5, 0.2486], ["Mg", "4y", 0.2497, 0.2499, 0], ["Mg", "4z", 0.249, 0.2496, 0.5], ["Mn", "1d", 0.5, 0, 0.5], ["Fe", "1g", 0, 0.5, 0.5], ["O", "2i", 0.2495, 0, 0], ["O", "2j", 0.2445, 0, 0.5], ["O", "2k", 0.2508, 0.5, 0], ["O", "2l", 0.2493, 0.5, 0.5], ["O", "2m", 0, 0.2494, 0], ["O", "2n", 0, 0.244, 0.5], ["O", "2o", 0.5, 0.2509, 0], ["O", "2p", 0.5, 0.2571, 0.5], ["O", "2q", 0, 0, 0.2483], ["O", "2r", 0, 0.5, 0.2431], ["O", "2s", 0.5, 0, 0.2434], ["O", "2t", 0.5, 0.5, 0.2496], ["O", "8A", 0.2502, 0.2501, 0.2505]], "relaxed_in": "r²SCAN+U (U = 1.7 eV on Mn and 2.5 eV on Fe)", "starting_structure": "a calculated one from the Materials Project"}, "ground_state": {"method": "r²SCAN+U", "program": "dft", "energy_above_hull_meV_per_atom": 7, "magnetic_order": "ferrimagnetic", "kind_of_order_is_decided_in_this_method": false}, "notes_on_the_results": {"notes": ["Every transition is moved up by 0.42 eV, which makes the least direct gap 3.85 eV, as in HSE06. That is also its band gap, to within 0.02 eV. The calculated cell is nearly 32 copies of a smaller one, whose bands it folds together, so the least direct gap here may be an indirect gap of that smaller cell.", "The transition across r²SCAN+U's least direct gap, at the zone-boundary point k = (0, 0.5, 0) in this cell's folded zone, is forbidden or nearly so: its Kane energy 2|p|²/m is under 0.01 eV. No transition at that point up to 3.0 eV higher has a mean Kane energy of 1 eV.", "Direct absorption that is under 1 per μm, but can still matter in a thick piece, begins at the least direct gap of 3.85 eV.", "Some polarisation reaches 1 per μm at 4.70 eV, but from 4.85 to 5.68 eV none does, and only at 5.93 eV do they all. By axis, it is first reached at 4.70 eV along a, 4.73 eV along b and 5.93 eV along c. In between, the strongest absorption falls back to 0.18 per μm, at 4.98 eV.", "Up to 11 eV, the mean ε₂, smoothed by 0.1 eV, has a peak of 3.1 at 10.1 eV.", "A weaker band lies below the main absorption, and the onset at 1 per μm may be either's.", "The remaining notes are on the crystal's structure and ground state.", "The crystal's structure is within 0.1 Å of space group P4/mmm.", "The crystal's relaxation began in space group P4/mmm with 64 atoms in the primitive cell, and didn't keep that symmetry.", "The lowest calculated mixture of competing phases rests on the fitted energy of Fe, with which that metal's compounds are usually off by 0.1 eV for each of its atoms, and seldom by over 0.3. Alloys and other metal-rich compounds of Fe are left out in r²SCAN+U, and one of them might lower the mixture.", "The magnetic order is undecided, since the lowest states are too close to rank with confidence."]}, "run_times": {"this_property": ["HSE06 single point with band energies, 2 runs (64 atoms, 8 k-points, bands at 6 k-points, spin-polarised): 90 s to 1.8 min each on 32 vCPUs (Intel Xeon).", "PBEsol+U single point, 2 runs (64 atoms, 4 k-points, spin-polarised): 24 to 58 s each on 4 vCPUs.", "PBEsol+U search for the lowest filling of the orbitals (64 atoms, 4 k-points, spin-polarised, light settings): 83 s on 16 vCPUs (Intel Xeon).", "r²SCAN+U single point with independent-particle optics (64 atoms, 96 k-points, 48-point k-mesh for the optics, 421 bands, k·p interpolation between the k-points, spin-polarised): 7.6 min on 16 vCPUs (Intel Xeon).", "r²SCAN+U single point with independent-particle optics (64 atoms, 96 k-points, 1 k-point for the optics, 98 empty bands, spin-polarised): 5.0 min on 16 vCPUs (Intel Xeon).", "Together these used 5.6 vCPU-hours."]}}